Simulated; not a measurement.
{"formula": "KScO2", "space_group": "R-3m", "property": "point defect", "of": {"defect": "K vacancy"}, "method": {"name": "r²SCAN supercell at one k-point, searched from several starting structures in PBEsol, corrected for its size, and set against HSE06's band edges", "program": "VASP 6.6.1, with our DFT code for the band edges and the permittivity, and pydefect 0.10.1 for the correction", "known_error": "This sort of defect wasn't checked systematically, but donors' levels deeper than 0.1 eV were 0.4 eV from measured ones on average, and anion vacancies' 0.6 eV, and localised holes were up to 0.8 eV too deep; formation energies were 0.5 eV off for Schottky and Frenkel pairs, nearly all in halides, and a like calculation of neutral oxygen vacancies was 0.8 eV off."}, "notes": ["Charges from +1 to −1 were calculated, in a supercell of 64 atoms whose images lie 9.6 Å apart. There, at one mean-value k-point, away from Γ, VASP relaxed six defect structures with PBEsol, and then, with r²SCAN, the best at each charge that the defect held. A relaxation stops, often at its first step in the second functional, once it is predicted to gain under 4 meV more in the first or 8 meV in the second, and that gain is counted. One that runs out of steps may have up to 50 meV left. The size correction (after Kumagai and Oba) uses a static permittivity of 8.4 to 19.0 by axis.", "The remaining notes are on the crystal's structure and ground state.", "The gap in r²SCAN is typically 20 to 30% too narrow, by our tests."], "caution": "Some of these results are doubtful; see the notes after them.", "structure": {"cell": {"a": 3.213, "c": 18.314}, "sites": [["K", "3a", 0, 0, 0], ["Sc", "3b", 0, 0, 0.5], ["O", "6c", 0, 0, 0.226]], "relaxed_in": "r²SCAN", "starting_structure": "a calculated one from the Materials Project"}, "values": {"host_band_gap_eV": 5.36, "stable_charges": [0, -1], "further_charges_may_be_stable": true, "transition_levels": [{"charges": "0/-1", "above_valence_band_eV": 0.8, "below_conduction_band_eV": 4.57, "kind": "hole localised at the defect"}], "formation_energy_with_fermi_level_at_valence_band_top_eV": {"0": 1.19, "-1": 1.99}, "formation_energy_with_fermi_level_in_mid_gap_eV": -0.7, "growth_for_these_energies": {"favours_the_defect": "most", "chemical_potentials_from_elements_at_0_K_eV": {"K": -1.91}, "in_equilibrium_with": ["O₂ gas at 1000 K and 1 bar", "solid Sc₂O₃ from the Materials Project"]}, "opposite_growth": {"chemical_potentials_from_elements_at_0_K_eV": {"K": 0.0}, "in_equilibrium_with": ["elemental K"], "adds_to_formation_energy_eV": 1.9}, "unpaired_electrons": {"0": 1, "-1": 0}, "capture_of_a_carrier": {"charge_before": 0, "captures": "electron", "zero_phonon_line_eV": 4.57, "relaxation_energy_eV": 1.08, "mean_phonon_energy_meV": 57, "huang_rhys_factor": 18.9, "classical_barrier_to_nonradiative_capture_eV": 2.8, "emission_peak_if_radiative_eV": 3.48, "emission_width_at_300_K_eV": 0.65}}, "ground_state": {"method": "r²SCAN", "program": "our DFT code", "energy_above_hull_meV_per_atom": 0, "magnetic_order": "none"}, "notes_on_the_results": {"notes": ["Aligned by the mean electrostatic potential, HSE06's valence-band top lies 0.71 eV below r²SCAN's, and its conduction-band bottom 0.48 eV above r²SCAN's, whose gap is 4.18 eV with the supercell's settings. Unless it is said below, a deep level stays put while those edges move, so its depth changes by that edge's shift.", "At the level (0/−1) the hole is localised on a pair of O that were 2.83 Å apart. Its energy is taken from the orbital that it empties, in the distorted cell with that orbital filled, since r²SCAN would spread it out, and moves with the valence-band top from r²SCAN to HSE06. It isn't known whether the defect can turn positive, since no starting structure put a second hole into the first one's distortion.", "At a charge of −1, its 6 nearest O (at first 2.70 Å away) move about 0.05 Å outwards, and its 6 nearest K (at first 3.21 Å away) move about 0.15 Å inwards. At a charge of 0 the defect has the localised hole. It is shared by two O, which close from 2.83 to 2.62 Å and hold 48% and 28% of its orbital.", "At a charge of 0 the defect can capture an electron from the conduction-band bottom, which frees 4.57 eV. The atoms then move, by 1.7 amu^½ Å in mass-weighted distance, and give 1.08 eV to phonons, so the emission peaks at 3.48 eV. Of that relaxation, 0.41 eV is the correction for the cell's size, mostly for the ions' polarisation beyond it. The motion and its forces are only those within the cell. By the forces that set off that motion, the phonons' mean energy is 57 meV, and so the Huang–Rhys factor is 19. That makes the band 0.59 eV wide at half its height in the cold, and 0.65 eV at 300 K. The two states' parabolas cross 2.8 eV up, which is the classical barrier to capture without light. Any error in HSE06's gap passes into these energies. Stiff modes rule the phonons' mean energy, so the Huang–Rhys factor is a lower bound. In our tests in GaN, this method's emission peaks were 0.15 to 0.9 eV too low.", "By this method a hole also traps itself in the perfect crystal, by 0.43 eV, so no more than the rest of its depth binds it to the defect.", "O₂ is taken as no richer than at 1000 K and 1 bar, and all else is at 0 K. With the Fermi level less than 3.38 eV below the conduction-band bottom its energy is below zero, so it would form until it had pushed the Fermi level back.", "HSE06 often makes so wide a gap too narrow, by a few tenths of an eV or, in the widest, by over 2 eV, so levels may lie further from one edge or both than is given, and one just inside the true gap may be missed. The edges' error also passes into the formation energies of charged states, and of those with a shallow or localised carrier."]}, "run_times": {"this_property": ["Our DFT code, r²SCAN single point (4 atoms, 196 k-points): 2 s on 4 vCPUs (AMD EPYC).", "Our DFT code, HSE06 single point with band energies (4 atoms, 100 k-points, bands at 4 k-points): 77 s on 16 vCPUs (Intel Xeon).", "Our DFT code, r²SCAN single point with band energies (4 atoms, 432 k-points, bands at 4 k-points): 4 s on 4 vCPUs (AMD EPYC).", "Our DFT code, r²SCAN DFPT Γ-point phonons, permittivity and Born charges with their ground state (4 atoms, 196 k-points, further k-points of its own for the field's response): 13 s on 4 vCPUs (AMD EPYC).", "pydefect, finite-size charge corrections, 8 runs: 2 to 3 s each on 4 vCPUs (AMD EPYC), summing to 17 s.", "Its runs, timed or not, include those on the perfect crystal, and any on an element, but not those behind its hull of competing phases."]}}